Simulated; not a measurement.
{"material": "Hf0.5Zr0.5O2 with Ge on 3.12% of the cation sites and Ti on 3.12% of the cation sites, stress-free", "series": ["Hf0.5Zr0.5O2 with 1 Ge on cation sites and 1 X on cation sites, in a cell of 32 formula units, stress-free: the element X changes", "Fluorite oxides with 1 Ge on cation sites and 1 Ti on cation sites, in a cell of 32 formula units, stress-free: the host changes", "Hf0.5Zr0.5O2 with n Ge on cation sites and n Ti on cation sites, in a cell of 32 formula units, stress-free: the number n changes"], "method": "Plane-wave PAW DFT in our DFT code, with static nuclei, in a neutral periodic cell of 32 formula units, Hf15Zr15GeTiO64. Structures were searched with the learned potential PET-MAD, which also proposed the steps, and relaxed on r²SCAN+rVV10's forces at the k-point (¼, ¼, ¼). Values in r²SCAN, PBEsol and LDA are each relaxed again in that functional, on its own lattice, and HSE06's are single points on the r²SCAN+rVV10 structures. Energies, gaps and charges are taken on four k-points that include Γ, after a search for lower electronic states, which also tries spin in the main method, and in the others if the gap is narrow. A gap is between the last filled and the first empty level there, a defect's included. The smooth cutoff is centred at 570 eV, or 510 eV in HSE06. The cell's edges are free and its angles held. The polar phase's long axis is a, its polar and spacer layers alternate along b, and its polar axis is c. Space groups are those of the pure oxides. The starting state was tested for a plateau by relaxing its atoms further, towards 0.001 eV/Å, and then its cell if they moved, and any fall of over 0.5 meV per formula unit was kept. The reversed states and any minimum on a route weren't tested so. The cations are in one fixed quasi-random arrangement. Coordinations are Hoppe's effective ones, with their weighted bond lengths. The dopants' and vacancies' sites aren't searched again in the reversed state, so it can differ in energy. Uniform reversal is a climbing elastic band on which the rows of anions along c are held in step, as is the ions' net shift along a and b. The atoms are otherwise free. A barrier is its top over the starting state. That top wasn't tested for a second unstable direction, so a lower way may lie beside it. The polarisation is half the charge that a reversal moves along c, by Berry phases. Those phases, and the images' and the reversed state's energies, are at (¼, ¼, ¼). The steepest slope is the field along c at which the band's own path would run downhill throughout. Nothing is relaxed in a field, so it only estimates the intrinsic coercive field. Real films switch by nuclei and moving walls, at lower fields. The free path holds no atoms, and its barrier depends on the cell's size. It was searched with PET-MAD, on which its way between the saddles rests. The other methods have only the saddle that is highest in the main one.", "known_errors": ["The checks against measurements give mean differences, for r²SCAN+rVV10 unless another method is named. Our marks were set beforehand. A value's is in brackets, and changes between compositions or stresses have to be within 50% of their size, with 80% going the right way.", "The polarisation by the tetragonal route, against spontaneous ones inferred from Y-doped HfO2 films: 12% off on 3 values (mark 20%). This met our marks.", "That polarisation, against √3 times the remanent one of (111) HfO2 films with Ce, Y or Zr: 2.1 times as large on 5 values (mark 20%); the changes are 46% off; 2 of 2 go the right way. This missed our marks. A remanent value counts only the part of a film that is polar and switches.", "The steepest slope of a uniform reversal's energy against its polarisation, on the route where it's least, against the coercive fields along c of (111) HfO2 films with Ce, Y or Zr: 7.7 times as large on 5 values (mark 50%). This missed our marks. Films switch by nuclei and moving walls.", "Barriers have no measured values. Other dopants weren't checked, nor the effects of vacancies or strain.", "VASP's r²SCAN+rVV10 differs by 4% on 22 barriers (of 74 meV per formula unit on average).", "In undoped crystals, on 24 barriers (of 106 meV per formula unit on average), the differences from the RPA are 5% for r²SCAN+rVV10, 7% for r²SCAN, 5% for PBEsol, 9% for LDA and 12% for HSE06.", "The free path is searched twice, the second time harder, and the lower sound one is kept. ", "Our DFT code warns that the Berry phases' mesh is coarse, but 2×2×4 k-points changed 15 polarisations by 0.3% at most.", "Another quasi-random arrangement of the dopants changed 48 uniform barriers by 11% on average, and 37 meV per formula unit at most."], "doubts": ["Some of these results are doubtful; see the notes after them."], "starting_state": {"r²SCAN+rVV10": {"a_b_c_A": [5.26, 5.02, 5.05], "volume_per_cation_site_A3": 33.34, "by_element": {"Ge": {"coordination": 5.4, "bond_A": 1.918, "bader_charge_e": 2.51}, "Hf": {"coordination": 6.7, "bond_A": 2.126, "bader_charge_e": 2.73}, "Zr": {"coordination": 6.6, "bond_A": 2.139, "bader_charge_e": 2.69}, "Ti": {"coordination": 5.7, "bond_A": 2.003, "bader_charge_e": 2.36}, "O": {"coordination": 3.3, "bond_A": 2.118, "bader_charge_e": -1.35}}, "mean_anion_shifts_from_fluorite_A": {"tetragonal_along_a": 0.373, "polar_along_c": 0.26, "antipolar_along_c": 0.273}}, "gap_eV": {"r²SCAN+rVV10": 3.39, "HSE06": 4.67}}, "uniform_reversal": {"by the tetragonal structure": {"motion": "The threefold oxygens go back through their fluorite sites, and the same layers end polar.", "barrier_meV_per_formula_unit": {"r²SCAN+rVV10": 39.4, "r²SCAN": 37.7, "PBEsol": 39.4, "LDA": 40.4, "HSE06": 34.8}, "polarisation_uC_per_cm2": {"r²SCAN+rVV10": 49.3, "r²SCAN": 46.4, "PBEsol": 50.2, "LDA": 53.3}, "steepest_slope_as_a_field_there_and_back_MV_per_cm": {"r²SCAN+rVV10": [9.1, 11.5], "r²SCAN": [8.7, 10.9], "PBEsol": [9.2, 11.4], "LDA": [10.8, 12.1]}, "reversed_state's_energy_meV_per_formula_unit": {"r²SCAN+rVV10": 3.4, "r²SCAN": 3.9, "PBEsol": 2.7, "LDA": 2.9}, "r²SCAN+rVV10": {"tetragonal_minimum": "yes", "anions'_mean_travel_against_the_cations_A": 0.527, "effective_charge_of_an_anion_over_that_travel_e": -1.95, "images": {"charge_switched_uC_per_cm2": [0.0, 7.0, 13.8, 20.9, 26.8, 37.5, 48.9, 61.6, 73.3, 78.6, 85.2, 91.8, 98.6], "energy_meV_per_formula_unit": [0.0, 5.9, 18.5, 27.9, 29.9, 24.3, 19.2, 28.7, 39.5, 36.8, 26.0, 10.8, 3.4], "largest_force_left_eV_per_A": 0.04}}, "top": {"r²SCAN+rVV10": {"a_b_c_A": [5.243, 5.057, 5.056], "volume_per_cation_site_A3": 33.52, "by_element": {"Ge": {"coordination": 4.0, "bond_A": 1.805, "bader_charge_e": 2.5}, "Hf": {"coordination": 6.3, "bond_A": 2.116, "bader_charge_e": 2.73}, "Zr": {"coordination": 6.3, "bond_A": 2.13, "bader_charge_e": 2.69}, "Ti": {"coordination": 4.4, "bond_A": 1.925, "bader_charge_e": 2.34}, "O": {"coordination": 3.0, "bond_A": 2.099, "bader_charge_e": -1.35}}, "mean_anion_shifts_from_fluorite_A": {"tetragonal_along_a": 0.334, "polar_along_c": -0.127, "antipolar_along_c": -0.103}}, "gap_eV": {"r²SCAN+rVV10": 3.6, "HSE06": 4.88}}}, "with the layers changing roles": {"motion": "The spacer layers turn polar as the polar ones turn into spacers. Halfway is the Pbcn structure, or the tetragonal one where the antipolar shift vanishes.", "barrier_meV_per_formula_unit": {"r²SCAN+rVV10": 62.2, "r²SCAN": 37.1, "PBEsol": 64.2, "LDA": 107.9, "HSE06": 24.2}, "HSE06_along_the_band": {"about": "The r²SCAN+rVV10 top is image 4, where the start is 0. HSE06 was run on each inner image whose r²SCAN+rVV10 energy over the start is positive and exceeds 80% of HSE06's at that top, and its highest counts as its top. Its own path wasn't relaxed.", "energy_by_image_meV_per_formula_unit": {"2": 16.8, "3": 24.2, "4": 18.6, "5": 4.7, "6": -4.4, "7": 4.8, "8": 18.4, "9": 24.0, "10": 16.2}}, "another_way": "In r²SCAN+rVV10 this band keeps an antipolar shift halfway, as the Pbcn structure does. A second band to the same state, begun by the tetragonal structure, has a barrier of 42.4 meV per formula unit. So this route's other values aren't for the lowest way to that state.", "polarisation_uC_per_cm2": {"r²SCAN+rVV10": 48.9, "r²SCAN": 46.0, "PBEsol": 49.9, "LDA": 53.0}, "steepest_slope_as_a_field_there_and_back_MV_per_cm": {"r²SCAN+rVV10": [12.0, 12.1], "r²SCAN": [8.8, 8.9], "PBEsol": [11.9, 12.2], "LDA": [16.6, 17.0]}, "reversed_state's_energy_meV_per_formula_unit": {"r²SCAN+rVV10": -0.9, "r²SCAN": -0.6, "PBEsol": -1.1, "LDA": -1.3}, "antipolar_shift_near_halfway_A": {"r²SCAN+rVV10": 0.38, "r²SCAN": 0.39, "PBEsol": 0.38, "LDA": 0.35}, "r²SCAN+rVV10": {"anions'_mean_travel_against_the_cations_A": 0.523, "effective_charge_of_an_anion_over_that_travel_e": -1.95, "images": {"charge_switched_uC_per_cm2": [0.0, 10.2, 20.9, 30.5, 38.9, 45.1, 48.9, 52.7, 59.0, 67.5, 77.2, 87.8, 97.8], "energy_meV_per_formula_unit": [0.0, 11.2, 36.6, 56.4, 62.5, 59.1, 56.9, 59.0, 62.2, 56.1, 35.7, 10.2, -0.9], "largest_force_left_eV_per_A": 0.04}}, "top": {"r²SCAN+rVV10": {"a_b_c_A": [5.536, 4.984, 5.123], "volume_per_cation_site_A3": 35.34, "by_element": {"Ge": {"coordination": 5.7, "bond_A": 1.916, "bader_charge_e": 2.55}, "Hf": {"coordination": 5.8, "bond_A": 2.08, "bader_charge_e": 2.73}, "Zr": {"coordination": 5.8, "bond_A": 2.098, "bader_charge_e": 2.7}, "Ti": {"coordination": 5.6, "bond_A": 1.962, "bader_charge_e": 2.38}, "O": {"coordination": 2.8, "bond_A": 2.076, "bader_charge_e": -1.35}}, "mean_anion_shifts_from_fluorite_A": {"tetragonal_along_a": 0.501, "polar_along_c": 0.058, "antipolar_along_c": 0.32}}, "gap_eV": {"r²SCAN+rVV10": 3.84, "HSE06": 5.15}}}, "across the cation planes": {"motion": "The threefold oxygens go on through a plane of cations, by the Pbcm structure. That moves charge the opposite way to the other two routes.", "barrier_meV_per_formula_unit": {"r²SCAN+rVV10": 145.3, "r²SCAN": 161.1, "PBEsol": 146.4, "LDA": 140.3, "HSE06": 180.2}, "polarisation_uC_per_cm2": {"r²SCAN+rVV10": 72.7, "r²SCAN": 74.6, "PBEsol": 71.9, "LDA": 70.9}, "steepest_slope_as_a_field_there_and_back_MV_per_cm": {"r²SCAN+rVV10": [16.0, 15.7], "r²SCAN": [16.9, 16.7], "PBEsol": [16.0, 15.6], "LDA": [16.2, 15.9]}, "reversed_state's_energy_meV_per_formula_unit": {"r²SCAN+rVV10": 0.0, "r²SCAN": 0.3, "PBEsol": -0.5, "LDA": -0.5}, "r²SCAN+rVV10": {"anions'_mean_travel_against_the_cations_A": 0.741, "effective_charge_of_an_anion_over_that_travel_e": -2.04, "images": {"charge_switched_uC_per_cm2": [0.0, 8.7, 20.1, 34.6, 52.8, 72.9, 93.1, 111.3, 125.6, 136.9, 145.3], "energy_meV_per_formula_unit": [0.0, 8.5, 40.1, 83.0, 125.4, 145.3, 124.8, 81.8, 41.9, 8.8, 0.0], "largest_force_left_eV_per_A": 0.04}}, "top": {"r²SCAN+rVV10": {"a_b_c_A": [5.254, 4.965, 4.965], "volume_per_cation_site_A3": 32.38, "by_element": {"Ge": {"coordination": 5.6, "bond_A": 1.943, "bader_charge_e": 2.48}, "Hf": {"coordination": 6.2, "bond_A": 2.114, "bader_charge_e": 2.72}, "Zr": {"coordination": 6.2, "bond_A": 2.128, "bader_charge_e": 2.68}, "Ti": {"coordination": 5.4, "bond_A": 1.977, "bader_charge_e": 2.34}, "O": {"coordination": 3.0, "bond_A": 2.094, "bader_charge_e": -1.34}}, "mean_anion_shifts_from_fluorite_A": {"tetragonal_along_a": 0.366, "polar_along_c": 0.621, "antipolar_along_c": 0.621}}, "gap_eV": {"r²SCAN+rVV10": 3.56, "HSE06": 4.78}}}}, "easiest_uniform_route": {"r²SCAN+rVV10": "by the tetragonal structure", "r²SCAN": "with the layers changing roles or by the tetragonal structure (within 2 meV)", "LDA": "by the tetragonal structure", "HSE06": "with the layers changing roles", "note": "r²SCAN+rVV10 counts the second band with the layers changing roles. The other methods have only the first bands."}, "lowest_free_path_found": {"search": "PET-MAD relaxed 14 paths, towards 3 reversed states. The one that was kept, by its r²SCAN+rVV10 top, began as the route with the layers changing roles, taken as a moving front. It has 2 high summits in PET-MAD, of which r²SCAN+rVV10 refined 2. No path began from the second, lower band with the layers changing roles, which might have led to a lower one.", "barrier_meV_per_formula_unit": {"r²SCAN+rVV10": 25.7, "r²SCAN": 23.6, "PBEsol": 27.5, "LDA": 26.8, "HSE06": 21.5}, "r²SCAN+rVV10": {"barrier_eV_per_cell": 0.82, "barrier_over_the_lowest_uniform_one": 0.65, "rows_of_oxygen_at_the_top": {"under a fifth of the way": 7, "on their way": 7, "over four fifths of the way": 2}}, "top": {"r²SCAN+rVV10": {"a_b_c_A": [5.238, 5.049, 5.065], "volume_per_cation_site_A3": 33.49, "by_element": {"Ge": {"coordination": 4.0, "bond_A": 1.791, "bader_charge_e": 2.5}, "Hf": {"coordination": 6.2, "bond_A": 2.115, "bader_charge_e": 2.73}, "Zr": {"coordination": 6.4, "bond_A": 2.137, "bader_charge_e": 2.7}, "Ti": {"coordination": 5.0, "bond_A": 1.938, "bader_charge_e": 2.35}, "O": {"coordination": 3.0, "bond_A": 2.101, "bader_charge_e": -1.35}}, "mean_anion_shifts_from_fluorite_A": {"tetragonal_along_a": 0.328, "polar_along_c": 0.104, "antipolar_along_c": 0.1}}, "gap_eV": {"r²SCAN+rVV10": 3.7, "HSE06": 5.0}}}, "changes": {"from": "Hf0.5Zr0.5O2, stress-free", "the barrier to uniform reversal by the tetragonal structure, in meV per formula unit": {"r²SCAN+rVV10": -22.8, "r²SCAN": -23.4, "PBEsol": -19.8, "LDA": -16.5, "HSE06": -24.6, "methods_agree_on_the_sign": "yes"}, "the barrier to uniform reversal with the layers changing roles, in meV per formula unit": {"r²SCAN+rVV10": -36.1, "r²SCAN": -33.0, "PBEsol": -33.1, "LDA": -36.8, "HSE06": -30.1, "methods_agree_on_the_sign": "yes"}, "the barrier to uniform reversal across the cation planes, in meV per formula unit": {"r²SCAN+rVV10": -2.9, "r²SCAN": -0.7, "PBEsol": -6.0, "LDA": -8.0, "HSE06": -1.3, "methods_agree_on_the_sign": "too close to tell"}, "the barrier on the lowest free path found, in meV per formula unit": {"methods_agree_on_the_sign": "yes", "note": "The two paths lead to different reversed states, by different routes, which the methods can rank differently."}, "the polarisation that reverses by the tetragonal structure, in μC/cm²": {"r²SCAN+rVV10": -4.5, "r²SCAN": -5.6, "PBEsol": -4.3, "LDA": -3.4, "methods_agree_on_the_sign": "yes"}, "the polarisation that reverses across the cation planes, in μC/cm²": {"r²SCAN+rVV10": 5.4, "r²SCAN": 6.1, "PBEsol": 4.9, "LDA": 4.2, "methods_agree_on_the_sign": "yes"}}, "r²SCAN+rVV10_structure_at_the_top_by_the_tetragonal_structure": {"cell_A": [[10.487, 0.0, 0.0], [0.0, 10.115, 0.0], [0.0, 0.0, 10.113]], "fractional_positions": {"Ge": "0.9984 0.9965 0.0183", "Hf": "0.9909 0.0067 0.5239; 0.0065 0.2409 0.7806; 0.9906 0.5043 0.5250; 0.0023 0.7509 0.2680; 0.2398 0.2493 0.5283; 0.2354 0.7454 0.5200; 0.5132 0.2496 0.2833; 0.5012 0.2515 0.7767; 0.4915 0.5094 0.0289; 0.4905 0.5020 0.5258; 0.5110 0.7449 0.2782; 0.7553 0.0089 0.7773; 0.7345 0.2479 0.0193; 0.7420 0.2420 0.5257; 0.7377 0.7454 0.0245", "Zr": "0.0050 0.2428 0.2646; 0.9937 0.4983 0.0222; 0.0079 0.7500 0.7769; 0.2596 0.0091 0.2778; 0.2584 0.0021 0.7771; 0.2516 0.2577 0.0343; 0.2504 0.5014 0.7769; 0.2474 0.7485 0.0258; 0.4919 0.0065 0.0278; 0.4897 0.0036 0.5276; 0.5036 0.7454 0.7721; 0.7586 0.9935 0.2702; 0.7620 0.4988 0.2749; 0.7577 0.5061 0.7730; 0.7438 0.7470 0.5285", "Ti": "0.2512 0.5062 0.2825", "O": "0.1594 0.1361 0.1626; 0.1030 0.1261 0.4057; 0.1429 0.1206 0.6569; 0.0944 0.1028 0.9133; 0.0896 0.3647 0.1260; 0.1700 0.3750 0.3780; 0.0840 0.3611 0.6285; 0.1581 0.3520 0.8771; 0.1550 0.6265 0.1626; 0.0963 0.6262 0.4042; 0.1426 0.6188 0.6519; 0.1039 0.6152 0.9037; 0.0813 0.8721 0.1105; 0.1615 0.8618 0.3665; 0.0831 0.8596 0.6185; 0.1696 0.8478 0.8626; 0.4043 0.1464 0.1507; 0.3546 0.1352 0.4051; 0.3931 0.1341 0.6530; 0.3489 0.1323 0.9032; 0.3310 0.4144 0.1404; 0.4135 0.3867 0.3840; 0.3381 0.3863 0.6375; 0.4053 0.3825 0.8947; 0.4056 0.6573 0.1331; 0.3456 0.6287 0.3862; 0.3909 0.6366 0.6381; 0.3528 0.6303 0.8921; 0.3304 0.9067 0.1187; 0.4138 0.8878 0.3748; 0.3321 0.8915 0.6222; 0.4153 0.8897 0.8769; 0.6534 0.1175 0.1468; 0.6044 0.1140 0.3999; 0.6435 0.1163 0.6496; 0.5988 0.1218 0.8971; 0.5845 0.3630 0.1291; 0.6675 0.3563 0.3770; 0.5837 0.3583 0.6262; 0.6567 0.3671 0.8777; 0.6480 0.6140 0.1468; 0.6009 0.6110 0.3972; 0.6422 0.6165 0.6467; 0.6017 0.6196 0.8973; 0.5888 0.8653 0.1328; 0.6631 0.8567 0.3795; 0.5857 0.8605 0.6280; 0.6649 0.8659 0.8807; 0.9127 0.1015 0.1321; 0.8522 0.1369 0.3865; 0.8942 0.1388 0.6411; 0.8454 0.1525 0.8838; 0.8424 0.3661 0.1332; 0.9214 0.3928 0.3730; 0.8300 0.3957 0.6182; 0.9123 0.3972 0.8691; 0.9008 0.6155 0.1513; 0.8508 0.6356 0.3965; 0.8948 0.6354 0.6485; 0.8537 0.6433 0.8966; 0.8393 0.8577 0.1458; 0.9139 0.8915 0.3811; 0.8372 0.8920 0.6343; 0.9182 0.9065 0.8883"}}, "notes_on_the_results": {"doubts": ["In LDA the band with the layers changing roles turns sharply at its highest image, which thus wasn't climbing when the band ended. So that barrier is only that image's height, and may be no saddle's.", "The free path's top lies at 1.18 eV a cell in PET-MAD and 0.82 in r²SCAN+rVV10, where an atom has moved 0.68 Å from the path. So the search is a poor guide here, and it wasn't tested that this saddle still joins the two states."]}, "run_times": ["tighter r²SCAN+rVV10 relaxations of the phases in our DFT code, 15 runs (96 atoms): 61 to 104 s each on 8 vCPUs (AMD EPYC 9755).", "one route's r²SCAN+rVV10 relaxations and elastic bands in our DFT code, with starts and steps from PET-MAD, 4 runs (96 atoms): 736 to 1,283 s each on 8 vCPUs (AMD EPYC 9755).", "a search for paths with PET-MAD, and its r²SCAN+rVV10 saddles in our DFT code, 2 runs (96 atoms): 1,135 to 1,163 s each on 16 vCPUs (AMD EPYC 9755, Intel Xeon 6975P-C).", "r²SCAN+rVV10 single points in our DFT code, with a search for lower electronic states and Bader charges (96 atoms): 1,982 s on 8 vCPUs (AMD EPYC 9755).", "the phases, bands and saddle relaxed again in r²SCAN, in our DFT code, with steps from PET-MAD (96 atoms): 2,246 s on 8 vCPUs (AMD EPYC 9755).", "tighter r²SCAN relaxations of the phases in our DFT code (96 atoms): 362 s on 8 vCPUs (AMD EPYC 9755).", "r²SCAN single points in our DFT code, with a search for lower electronic states (96 atoms): 851 s on 8 vCPUs (AMD EPYC 9755).", "the phases, bands and saddle relaxed again in PBEsol, in our DFT code, with steps from PET-MAD (96 atoms): 1,511 s on 8 vCPUs (AMD EPYC 9755).", "tighter PBEsol relaxations of the phases in our DFT code (96 atoms): 234 s on 8 vCPUs (AMD EPYC 9755).", "PBEsol single points in our DFT code, with a search for lower electronic states (96 atoms): 183 s on 8 vCPUs (AMD EPYC 9755).", "the phases, bands and saddle relaxed again in LDA, in our DFT code, with steps from PET-MAD (96 atoms): 1,917 s on 8 vCPUs (AMD EPYC 9755).", "tighter LDA relaxations of the phases in our DFT code (96 atoms): 291 s on 8 vCPUs (AMD EPYC 9755).", "LDA single points in our DFT code, with a search for lower electronic states (96 atoms): 202 s on 8 vCPUs (AMD EPYC 9755).", "HSE06 single points in our DFT code, with a search for lower electronic states, 2 runs (96 atoms): 75 s each on one H100.", "r²SCAN+rVV10 single points in our DFT code, with a search for lower electronic states and Berry phases (96 atoms): 2,354 s on 8 vCPUs (AMD EPYC 9755).", "r²SCAN single points in our DFT code, with a search for lower electronic states and Berry phases (96 atoms): 2,442 s on 8 vCPUs (AMD EPYC 9755).", "PBEsol single points in our DFT code, with a search for lower electronic states and Berry phases (96 atoms): 600 s on 8 vCPUs (AMD EPYC 9755).", "LDA single points in our DFT code, with a search for lower electronic states and Berry phases (96 atoms): 883 s on 8 vCPUs (AMD EPYC 9755).", "r²SCAN+rVV10 single points in our DFT code, with a search for lower electronic states, 3 runs (96 atoms): 212 to 281 s each on 8 vCPUs (AMD EPYC 9755)."]}